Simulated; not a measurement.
{"material": "P6/mmm YSi₂(10-10) on I4/mmm WSi₂(001)", "family": "joints between two conductors", "design": {"substrate": "WSi2", "film": "YSi2 P6/mmm", "fit": 1}, "method": "One abrupt interface between two stoichiometric slabs in vacuum, at 0 K, with the film strained to the substrate. Indices are on the axes of each space group's standard setting. Each crystal was relaxed beforehand in r²SCAN+rVV10 in VASP. The learned potential PET-MAD ranked its faces and endings, and with D3 chose the arrangement, and but for magnetic metals and some other magnets set the film's thinning and inner displacements and each slab's far face, which DFT holds as they are. r²SCAN+rVV10 in our DFT code (PAW, 480 eV, dipole correction) relaxed up to 6 Å on each side of the interface, and the same atoms of each slab alone, for up to three pairs of endings. The values are those of the pair with the highest work of separation less the cost of its two cuts, which is the potential's less what the bare slabs gain in DFT.", "check_against_measurements": {"summary": "The works were compared with published values for 30 pairs. The 6 pairs of solid elements, whose values rest on estimated surface energies, were 0.27 J/m² off (root mean square), but the 24 of a metal on a carbide, nitride or boride, mostly measured as liquid drops and then raised by 28% (the median by which the solid metals' calculated surface energies exceed their liquids' measured surface tensions), were 1.3 J/m² too high on average, and their differences hardly beat predicting none (1.15 against 1.26 J/m²). The work functions of 41 faces, nearly all of elements, were 0.31 eV off, and 0.11 eV too low on average. Works between other compounds, and the distance, are unchecked. About a fifth of the library was added after this comparison: most of its magnets, ordered alloys and semimetals, every crystal of over 24 atoms, and those with Pr, Nd or a noble gas.", "properties": {"work of separation": {"bar": "missed, with an error in a change of 1.18 J/m², against a bar of 0.45 and 1.44 for predicting no change", "least_change_taken_as_resolved": "1.45 J/m²"}, "contact potential": {"bar": "missed, with an error in a change of 0.41 eV, against a bar of 0.30 and 0.82 for predicting no change", "least_change_taken_as_resolved": "0.45 eV"}}}, "warnings": ["Nothing tests how far the two crystals would react in time, or whether this interface could be grown. Other faces, endings or oxygen contents can give very different values."], "substrate": {"formula": "WSi2", "space_group": "I4/mmm", "lattice_lengths_A": [3.204, 3.204, 7.795], "face": "(001)", "cells_in_the_ending": 1, "outer_planes_before_relaxing": "Si, W at 1.3 Å, Si at 2.6 Å", "on_the_relaxed_bare_face": "each element's outermost atom lies at a depth of 0.0 Å for Si and 1.2 Å for W", "bare_work_function_eV": 4.64}, "film": {"formula": "YSi2", "space_group": "P6/mmm", "lattice_lengths_A": [4.067, 4.067, 3.975], "face": "(10-10)", "cells_in_the_ending": 1, "outer_planes_before_relaxing": "Si, Y at 1.2 Å, Si at 2.3 Å", "on_the_relaxed_bare_face": "each element's outermost atom lies at a depth of 0.0 Å for Si and 1.1 Å for Y", "note": "The lattice lengths are the unstrained crystal's, and the bare levels the strained film's.", "bare_work_function_eV": 4.58}, "fit": "5 cells of YSi₂(10-10) on 8 of WSi₂(001), with [2-423] along [110], in 82.1 Å² and 132 atoms; the film is strained by +1.9% and −0.4% in the plane and −0.3% along its normal", "values": {"work_of_separation_J_per_m2": 2.35, "shortest_distance_across_A": 2.25, "contact_potential_eV": -0.06}, "standard_errors": {}, "definitions": {"work_of_separation_J_per_m2": "The energy to part the interface into two relaxed slabs, with the film still strained.", "shortest_distance_across_A": "The shortest distance between an atom of the substrate and one of the film.", "contact_potential_eV": "The film's work function less the substrate's, on the bare faces that join."}, "search": ["the learned potential PET-MAD, with D3's dispersion, relaxed 32 placings, and has a work of separation of 2.15 J/m² for this one", "WSi₂ ends, before relaxing and in one cell of its face, in Si, W at 1.3 Å, Si at 2.6 Å", "YSi₂ ends, before relaxing and in one cell of its face, in Si, Y at 1.2 Å, Si at 2.3 Å"], "other_endings": [], "bonding": "shortest distance across 2.25 Å (Si–Si, the film's atom first); contacts within 1.17 times their covalent radii and 0.7 Å of both atoms' shortest: Si–Si 11.0 per nm² at 2.25–2.60 Å, Si–W 6.1 per nm² at 2.69–2.88 Å, Y–Si 3.7 per nm² at 3.01–3.05 Å, Y–W 1.2 per nm² at 3.99 Å", "structure": {"cell_A": [[6.407, 6.407, 0.0], [-6.407, 6.407, 0.0], [0.0, 0.0, 38.4]], "symbols": "Si W Si Si W Si Si W Si Si W Si Si W Si Si W Si Si W Si Si W Si Si W Si Si W Si Si W Si Si W Si Si W Si Si W Si Si W Si Si W Si Si W Si Si W Si Si W Si Si W Si Si W Si Si W Si Si W Si Si W Si Si Y Si Si Y Si Si Y Si Si Y Si Si Y Si Si Y Si Si Y Si Si Y Si Si Y Si Si Y Si Si Y Si Si Y Si Si Y Si Si Y Si Si Y Si Si Y Si Si Y Si Si Y Si Si Y Si Si Y Si", "substrate_atoms": 72, "positions_from_the_learned_potential_A": [[-1.6, 4.8, 6.85], [-3.2, 3.2, 8.12], [-1.6, 4.8, 9.37], [-3.2, 3.2, 10.68], [-1.6, 4.81, 11.97], [-3.2, 3.2, 13.26], [-1.58, 4.8, 14.57], [-3.2, 3.21, 15.88], [-1.53, 4.73, 17.16], [-1.6, 8.01, 6.85], [-3.2, 6.41, 8.12], [-1.6, 8.01, 9.37], [-3.2, 6.41, 10.68], [-1.6, 8.01, 11.97], [-3.19, 6.4, 13.25], [-1.58, 8.0, 14.56], [-3.16, 6.4, 15.84], [-1.55, 8.17, 17.12], [-4.8, 8.01, 6.85], [-6.4, 6.41, 8.12], [-4.8, 8.01, 9.37], [-6.41, 6.41, 10.68], [-4.81, 8.01, 11.97], [-6.4, 6.41, 13.26], [-4.8, 7.99, 14.56], [0.0, 0.0, 15.79], [-4.66, 7.95, 17.12], [1.61, 4.8, 6.85], [0.0, 3.2, 8.12], [1.61, 4.8, 9.37], [0.0, 3.2, 10.68], [1.6, 4.81, 11.97], [-0.0, 3.2, 13.25], [1.59, 4.81, 14.56], [-0.01, 3.16, 15.83], [1.55, 4.61, 17.12], [1.61, 8.01, 6.85], [0.0, 6.41, 8.12], [1.61, 8.01, 9.37], [0.0, 6.41, 10.68], [1.6, 8.01, 11.97], [0.0, 6.41, 13.26], [1.59, 8.02, 14.57], [0.0, 6.41, 15.8], [1.54, 8.11, 17.16], [-4.8, 4.8, 6.85], [0.0, 9.61, 8.12], [-4.8, 4.8, 9.37], [0.0, 9.61, 10.68], [1.6, 11.21, 11.97], [0.0, 9.62, 13.25], [-4.79, 4.82, 14.57], [0.01, 9.66, 15.83], [-4.75, 4.86, 17.17], [-1.6, 11.21, 6.85], [-3.2, 9.61, 8.12], [-1.6, 11.21, 9.37], [-3.2, 9.61, 10.68], [4.81, 4.81, 11.97], [-3.2, 9.61, 13.26], [4.8, 4.82, 14.56], [-3.2, 9.61, 15.86], [4.65, 4.86, 17.11], [-1.6, 1.6, 6.85], [3.21, 6.41, 8.12], [-1.6, 1.6, 9.37], [3.2, 6.41, 10.68], [4.81, 8.01, 11.97], [3.2, 6.41, 13.25], [4.79, 7.99, 14.57], [3.16, 6.42, 15.84], [4.76, 7.97, 17.16], [1.25, 3.82, 31.55], [3.81, 5.11, 30.47], [2.53, 7.67, 29.28], [1.89, 5.75, 28.08], [4.45, 7.03, 26.88], [1.89, 5.75, 25.77], [1.25, 3.83, 24.6], [3.81, 5.12, 23.48], [2.57, 7.65, 22.27], [1.97, 5.7, 20.99], [4.54, 7.12, 20.09], [2.2, 6.26, 18.56], [6.37, 6.39, 31.55], [-3.88, 7.67, 30.47], [1.24, 3.83, 29.28], [0.61, 1.9, 28.08], [3.17, 3.19, 26.88], [0.6, 1.91, 25.77], [6.37, 6.39, 24.6], [-3.89, 7.68, 23.48], [1.31, 3.82, 22.26], [0.66, 1.93, 21.02], [3.15, 3.17, 19.56], [0.18, 2.32, 18.6], [-1.32, 8.95, 31.55], [1.25, 10.23, 30.47], [6.37, 6.39, 29.28], [-0.67, 10.87, 28.08], [-4.52, 5.75, 26.88], [-0.68, 10.88, 25.77], [-1.32, 8.95, 24.6], [1.24, 10.22, 23.45], [6.37, 6.39, 22.29], [-0.75, 10.86, 21.0], [-4.6, 5.69, 20.12], [-0.19, 10.54, 18.59], [-2.6, 5.1, 31.55], [-0.04, 6.39, 30.47], [-1.32, 8.95, 29.28], [-1.95, 7.03, 28.08], [0.6, 8.31, 26.88], [-1.96, 7.03, 25.77], [-2.6, 5.11, 24.6], [-0.03, 6.4, 23.46], [-1.38, 8.97, 22.26], [-2.04, 7.1, 20.98], [0.65, 8.23, 20.12], [-2.34, 6.55, 18.54], [2.53, 7.67, 31.55], [-1.32, 2.55, 30.47], [-2.6, 5.11, 29.28], [3.17, 9.59, 28.08], [-0.68, 4.47, 26.88], [3.17, 9.59, 25.77], [2.53, 7.67, 24.6], [-1.31, 2.57, 23.44], [-2.62, 5.15, 22.27], [3.18, 9.61, 21.0], [-0.71, 4.59, 20.13], [-3.21, 3.22, 18.56]], "relaxed_positions_A": [[-1.6, 4.8, 6.85], [-3.2, 3.2, 8.12], [-1.6, 4.8, 9.37], [-3.2, 3.2, 10.68], [-1.6, 4.81, 11.97], [-3.2, 3.2, 13.26], [-1.57, 4.8, 14.58], [-3.2, 3.2, 15.87], [-1.56, 4.66, 17.15], [-1.6, 8.01, 6.85], [-3.2, 6.41, 8.12], [-1.6, 8.01, 9.37], [-3.2, 6.41, 10.68], [-1.6, 8.01, 11.97], [-3.19, 6.41, 13.26], [-1.58, 7.99, 14.59], [-3.17, 6.39, 15.9], [-1.59, 8.26, 17.15], [-4.8, 8.01, 6.85], [-6.4, 6.41, 8.12], [-4.8, 8.01, 9.37], [-6.41, 6.41, 10.68], [-4.81, 8.01, 11.97], [-6.41, 6.41, 13.26], [-4.81, 7.98, 14.57], [-0.0, -0.0, 15.79], [-4.64, 7.98, 17.12], [1.61, 4.8, 6.85], [0.0, 3.2, 8.12], [1.61, 4.8, 9.37], [0.0, 3.2, 10.68], [1.6, 4.81, 11.97], [0.0, 3.19, 13.26], [1.57, 4.82, 14.58], [-0.01, 3.15, 15.87], [1.58, 4.56, 17.15], [1.61, 8.01, 6.85], [0.0, 6.41, 8.12], [1.61, 8.01, 9.37], [0.0, 6.41, 10.68], [1.6, 8.01, 11.97], [-0.0, 6.41, 13.27], [1.57, 8.01, 14.58], [-0.0, 6.41, 15.84], [1.57, 8.15, 17.15], [-4.8, 4.8, 6.85], [0.0, 9.61, 8.12], [-4.8, 4.8, 9.37], [0.0, 9.61, 10.68], [1.6, 11.21, 11.97], [-0.0, 9.62, 13.26], [-4.79, 4.84, 14.57], [0.01, 9.66, 15.87], [-4.75, 4.82, 17.14], [-1.6, 11.21, 6.85], [-3.2, 9.61, 8.12], [-1.6, 11.21, 9.37], [-3.2, 9.61, 10.68], [4.81, 4.81, 11.97], [-3.2, 9.61, 13.25], [4.8, 4.83, 14.57], [-3.21, 9.61, 15.84], [4.62, 4.84, 17.11], [-1.6, 1.6, 6.85], [3.21, 6.41, 8.12], [-1.6, 1.6, 9.37], [3.2, 6.41, 10.68], [4.81, 8.01, 11.97], [3.19, 6.41, 13.26], [4.79, 7.97, 14.57], [3.16, 6.43, 15.88], [4.74, 7.98, 17.14], [1.24, 3.83, 31.45], [3.81, 5.12, 30.37], [2.52, 7.68, 29.18], [1.89, 5.76, 27.98], [4.45, 7.04, 26.78], [1.89, 5.76, 25.67], [1.24, 3.84, 24.5], [3.81, 5.12, 23.38], [2.54, 7.66, 22.17], [1.94, 5.72, 20.88], [4.54, 7.04, 20.0], [2.13, 6.29, 18.48], [6.37, 6.4, 31.45], [-3.88, 7.68, 30.37], [1.24, 3.84, 29.18], [0.61, 1.91, 27.98], [3.17, 3.2, 26.78], [0.6, 1.92, 25.67], [6.37, 6.4, 24.5], [-3.88, 7.68, 23.39], [1.29, 3.85, 22.19], [0.65, 1.94, 20.95], [3.17, 3.21, 19.83], [0.17, 2.24, 18.57], [-1.32, 8.96, 31.45], [1.25, 10.25, 30.37], [6.37, 6.4, 29.18], [-0.67, 10.88, 27.98], [-4.52, 5.76, 26.78], [-0.68, 10.89, 25.67], [-1.32, 8.96, 24.5], [1.23, 10.23, 23.37], [6.38, 6.4, 22.18], [-0.7, 10.86, 20.94], [-4.57, 5.79, 19.98], [-0.19, 10.61, 18.57], [-2.6, 5.12, 31.45], [-0.04, 6.4, 30.37], [-1.32, 8.96, 29.18], [-1.96, 7.04, 27.98], [0.6, 8.32, 26.78], [-1.96, 7.04, 25.67], [-2.6, 5.12, 24.5], [-0.04, 6.4, 23.36], [-1.35, 8.96, 22.19], [-2.0, 7.1, 20.87], [0.6, 8.22, 20.04], [-2.08, 6.52, 18.48], [2.53, 7.68, 31.45], [-1.32, 2.56, 30.37], [-2.6, 5.12, 29.18], [3.17, 9.6, 27.98], [-0.68, 4.48, 26.78], [3.17, 9.61, 25.67], [2.53, 7.68, 24.5], [-1.31, 2.57, 23.37], [-2.62, 5.15, 22.17], [3.15, 9.61, 20.95], [-0.68, 4.56, 20.09], [-3.19, 3.2, 18.55]], "largest_force_eV_per_A": 0.077}, "run_times": ["structure search with the learned potential PET-MAD and D3 (132 atoms): 159 s on 16 vCPUs (AMD EPYC).", "r²SCAN+rVV10 relaxation of a slab in our DFT code, 3 runs (60 to 132 atoms): 57 to 187 s each on 16 vCPUs (AMD EPYC, Intel Xeon).", "r²SCAN+rVV10 single point of a slab in our DFT code, 3 runs (60 to 132 atoms): 36 to 195 s each on 16 vCPUs (AMD EPYC)."]}